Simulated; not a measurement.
{"formula": "Mg8Ga2Al", "space_group": "Immm", "property": "orbital make-up of the electronic states", "method": {"name": "r²SCAN, with Löwdin's projections of the states", "program": "our DFT code", "known_error": "In our tests on 61 crystals, our DFT code and VASP agreed within 0.05 eV on a centre and 1 point on a share nine times in ten, but another choice of orbitals often changes a share by 10 to 60% of itself, and typically moves a centre by 0.1 eV, or by 0.3 for an early metal's d and 0.7 for a metal's p."}, "notes": ["Our DFT code projects the states on free atoms' orbitals, made orthogonal by Löwdin's method, and our own script averages over energy, so counts and shares are approximate.", "A shell's centre is the mean energy of the middle 80% of its filled states, over all its element's atoms, and its marks are the means around their 10% and 90% points. Its count includes its share of the bonds, so a formally empty shell has one too.", "Energies are from the Fermi level, and states are counted down to −17 eV. A shell may have gaps between its marks, so its centre is a mean and needn't be a level. Weight in a distant band can pull a mark far out, and the centre too.", "Densities of states are of both spins, and are converged to about 5%, except beside narrow peaks and in dips. Those at the Fermi level are averaged over about 0.1 eV, so beside a steep edge they take in its tail."], "caution": "Some of these results are doubtful; see the notes after them.", "values": {"filled_shells": {"Ga 4s": {"electrons_per_atom": 1.7, "centre_eV": -6.54, "lower_mark_eV": -8.3, "upper_mark_eV": -2.6}, "Ga 4p": {"electrons_per_atom": 3.9, "centre_eV": -2.59, "lower_mark_eV": -4.9, "upper_mark_eV": -0.7}, "Al 3p": {"electrons_per_atom": 3.8, "centre_eV": -2.54, "lower_mark_eV": -4.9, "upper_mark_eV": -0.6}}, "states_at_the_fermi_level_per_eV_per_atom": 0.36, "mean_states_per_eV_per_atom_in_ranges_from_the_fermi_level": {"−1.5 to 0 eV": 0.33, "−0.3 to 0 eV": 0.32, "0 to 0.3 eV": 0.36, "0 to 1.5 eV": 0.37}, "shares_at_the_fermi_level_percent": {"Ga 4p": 25, "Al 3p": 13, "Ga 4s": 3, "the rest": 59}, "states_at_the_fermi_level_per_eV_per_atom_of_its_element": {"Ga 4s": 0.062, "Ga 4p": 0.49, "Al 3p": 0.51}}, "structure": {"cell": {"a": 4.575, "b": 7.215, "c": 13.703}, "sites": [["Mg", "4g", 0, 0.2926, 0], ["Mg", "4i", 0, 0, 0.1548], ["Mg", "8l", 0, 0.2238, 0.3413], ["Ga", "4j", 0.5, 0, 0.3178], ["Al", "2b", 0, 0.5, 0.5]], "relaxed_in": "r²SCAN", "starting_structure": "a calculated one from the Alexandria database"}, "ground_state": {"method": "r²SCAN", "program": "our DFT code", "energy_above_hull_meV_per_atom": 38, "magnetic_order": "none"}, "notes_on_the_results": {"notes": ["Within 1.5 eV of the Fermi level the density of states, per eV and atom and averaged over about 0.1 eV, is highest (0.43) at +1.30 eV. Within 1.5 eV of the Fermi level it is lowest (0.28) at +0.50 eV.", "The rest of the states lies in shells that aren't named, such as most elements' outer s, or in no orbital, as between the atoms. At the Fermi level it is so large that the named shells are a poor description. Most metals' empty p shells aren't projected on, so their neighbours' counts and shares take in part of that weight."]}, "run_times": {"this_property": ["Our DFT code, r²SCAN single point with density of states (11 atoms, 8×8×8 k-mesh, 15×15×15 k-mesh for the density of states): 42 s on 16 vCPUs (AMD EPYC)."]}}